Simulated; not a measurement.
{"formula": "Zr2TiNi2Pd2As4", "space_group": "Pm", "property": "Bader charges", "method": {"name": "r²SCAN, with Bader's analysis of the density", "program": "our DFT code", "known_error": "In our tests on over 100 crystals, our DFT code's and VASP's mean charges of an element differed by 0.01 e in the median, and by about 0.3 e at most, in perchlorates, where our DFT code's match a calculation with all the electrons."}, "notes": ["Sites are numbered by element in the order of the structure's list, and are given only where an element's atoms differ by 0.05 e or more.", "A Bader charge is not an oxidation state: in a salt it's usually smaller, and in an alloy it also counts how the atoms share the space.", "Our own script averages the atoms' charges, and gives any maximum of the density on a bond between two like atoms of a non-metal or metalloid to those atoms.", "Electrons between the atoms, as in an electride, count as an atom's unless the density has a maximum there."], "structure": {"cell": {"a": 6.526, "b": 3.831, "c": 7.31, "beta": 89.83}, "sites": [["Zr", "1a", 0, 0, 0], ["Zr", "1a", 0.4951, 0, 0.1532], ["Ti", "1b", 0.5554, 0.5, 0.5259], ["Ni", "1a", 0.4114, 0, 0.7734], ["Ni", "1a", 0.8906, 0, 0.3819], ["Pd", "1b", 0.1789, 0.5, 0.2739], ["Pd", "1b", 0.671, 0.5, 0.8929], ["As", "1a", 0.2759, 0, 0.4796], ["As", "1a", 0.7923, 0, 0.6855], ["As", "1b", 0.2773, 0.5, 0.9234], ["As", "1b", 0.7859, 0.5, 0.2266]], "relaxed_in": "r²SCAN", "starting_structure": "a calculated one from the Open Quantum Materials Database"}, "values": {"mean_charges_e": {"Zr": 1.64, "Ti": 1.47, "Ni": -0.09, "Pd": -0.6, "As": -0.84}, "charges_of_unlike_sites_e": {"Ni1": -0.14, "Ni2": -0.04, "As1": -0.76, "As2": -0.7, "As3": -0.87, "As4": -1.05}, "mean_basin_volumes_Å3": {"Zr": 13.8, "Ti": 10.7, "Ni": 12.9, "Pd": 17.8, "As": 20.8}}, "ground_state": {"method": "r²SCAN", "program": "our DFT code", "energy_above_hull_meV_per_atom": 44, "magnetic_order": "none"}, "run_times": {"this_property": ["Our DFT code, r²SCAN single point with Bader charges (11 atoms, 480 k-points): 56 s on 16 vCPUs (Intel Xeon)."]}}